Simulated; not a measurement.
{"material": "amorphous B₇₄Si₂₆ at 2.229 g/cm³", "family": "covalent amorphous films", "design": {"base": "B", "second": "Si", "second_percent": 26, "third": null, "third_percent": 0, "fourth": null, "fourth_percent": 0, "packing": 93}, "nominal_atomic_percent": {"B": 74.0, "Si": 26.0}, "method": "One cell of this glass, which learned potentials quenched from the melt and DFT then relaxed. One cell's values scatter about the glass's. Springs hindered gas molecules from forming while it was hot, and where there is Si they also hinder any O from bonding to C or H. The density is an input. So fast a quench leaves far more dangling bonds than a real film has, and the composition may really crystallise or unmix. VASP then calculated the cells in r²SCAN+rVV10 at one k-point, without spin. A cell counts as relaxed if no force is over 0.15 eV/Å. A learned potential proposes how the ions follow a strain or a field, and directions in which it slides are pinned. That can leave one cell's modulus a fifth too high. The moduli are Voigt's averages, an upper bound. Neighbours are counted within 0.4 Å of the sum of their covalent radii but not across four-membered rings, and their means are over the atoms other than hydrogen. The mean bond length averages each kind of bond's median, and leaves out bonds to hydrogen. The formation energy is from the elements' crystals and molecules, whose runs had their own cutoff and k-meshes, with no correction. The electrons' responses are plain r²SCAN's. The spectrum is of independent electrons on a finer mesh, with the empty bands raised by HSE06's shift. The index is at 633 nm, from ε∞ in a finite field, with that spectrum's dispersion. A defect's absorption can pull a cell's index below √ε∞.", "check_against_measurements": {"summary": "Against measurements on deposited films, at their measured densities, this method's mean error, and its root-mean-square error in a change, were: Young's modulus 15% high and 31% (9 cases, and 4 with no value); index 31% high and 76% (10 cases, and 7 with no value); dielectric constant κ 4% low and 23% (13 cases, and 1 with no value). Over amorphous materials of all sorts, they were 1% high and 2% for 50 bond lengths, and 1% high and 13% for 53 coordination numbers. The index did no better than predicting no change. No formation energy or thermal conductivity was compared.", "properties": {"Young's modulus": {"bar": "missed, with an error in a change of 31%, against a bar of 22% and 143% for predicting no change", "least_change_taken_as_resolved": "37%"}, "dielectric constant κ": {"bar": "missed, with an error in a change of 23%, against a bar of 15% and 40% for predicting no change", "least_change_taken_as_resolved": "27%"}, "mean bond length": {"bar": "missed, with an error in a change of 2.7% among films, against a bar of 2% and 22% for predicting no change", "least_change_taken_as_resolved": "4%"}, "mean coordination number": {"bar": "missed, with an error in a change of 13% (15% among films), against a bar of 10% and 69% for predicting no change", "least_change_taken_as_resolved": "17%"}}, "failed": {"refractive index": "an error in a change of 76%, against a bar of 3.5% and 18% for predicting no change"}}, "atoms_in_the_cell": {"B": 74, "Si": 26}, "density_g_per_cm3": 2.229, "youngs_modulus_gpa": 206.298, "mean_coordination": 5.3, "mean_bond_length_angstrom": 1.923, "formation_energy_ev_per_atom": 0.287, "pressure_gpa": -6.099, "bulk_modulus_gpa": 112.479, "shear_modulus_gpa": 86.367, "failures": [], "structure_from_the_learned_potential": {"cubic_cell_side_angstrom": 10.446, "positions_angstrom": {"B": [[0.611, 2.184, 9.024], [0.53, 9.385, 5.301], [8.484, 6.398, 7.623], [7.35, 1.625, 5.562], [8.057, 6.609, 3.231], [4.661, 6.931, 1.761], [7.392, 7.361, 8.938], [4.088, 8.608, 4.447], [10.365, 0.224, 1.722], [2.31, 1.679, 8.776], [5.974, 7.379, 6.152], [8.243, 1.417, 7.11], [4.853, 2.147, 7.248], [0.899, 6.241, 4.865], [4.42, 8.057, 8.99], [6.269, 6.961, 2.603], [9.145, 7.583, 6.528], [8.814, 7.648, 4.715], [6.599, 5.992, 10.132], [1.329, 0.153, 0.596], [1.209, 4.743, 0.017], [7.166, 0.591, 8.311], [5.932, 5.84, 1.231], [5.732, 6.928, 8.837], [7.623, 3.014, 6.659], [8.907, 8.147, 3.006], [1.621, 1.755, 10.403], [5.627, 1.07, 5.855], [0.073, 7.676, 5.306], [3.253, 2.76, 9.986], [0.41, 4.918, 3.643], [9.764, 9.152, 4.087], [4.548, 7.097, 5.211], [6.72, 10.117, 3.025], [0.17, 4.786, 5.352], [0.673, 10.058, 6.901], [1.909, 3.3, 0.829], [1.387, 9.646, 2.183], [7.284, 8.378, 2.579], [6.19, 3.269, 7.658], [0.989, 7.963, 1.58], [3.511, 6.078, 2.775], [3.906, 4.393, 3.08], [7.519, 2.371, 8.382], [1.822, 4.873, 5.909], [7.046, 0.2, 6.6], [5.99, 2.785, 5.904], [3.584, 4.334, 8.869], [0.651, 4.217, 8.759], [9.5, 4.872, 8.404], [0.363, 3.156, 0.002], [4.128, 5.221, 1.397], [7.966, 9.263, 4.005], [1.787, 0.164, 5.604], [3.019, 4.558, 0.122], [4.563, 9.437, 7.693], [2.232, 9.041, 0.749], [2.155, 5.32, 9.123], [10.186, 8.999, 2.236], [4.746, 7.319, 3.453], [9.363, 1.592, 2.046], [3.272, 8.452, 7.616], [4.386, 8.377, 6.216], [9.291, 3.115, 1.186], [5.508, 0.418, 7.553], [1.141, 3.611, 4.622], [1.4, 8.779, 8.037], [1.488, 2.777, 7.65], [5.896, 1.778, 8.724], [2.221, 4.395, 7.576], [0.14, 8.471, 6.806], [3.317, 2.843, 7.93], [1.235, 9.052, 9.788], [6.708, 6.632, 7.45]], "Si": [[2.462, 7.33, 9.07], [7.435, 8.737, 5.966], [7.772, 9.414, 9.465], [1.62, 6.533, 2.982], [9.27, 4.985, 2.379], [5.692, 3.876, 1.878], [6.591, 9.363, 1.015], [5.528, 4.919, 8.628], [1.182, 2.02, 5.689], [8.119, 0.999, 3.685], [5.055, 2.126, 0.186], [8.962, 4.552, 6.531], [5.579, 4.014, 4.322], [2.631, 0.023, 7.573], [8.687, 6.063, 9.779], [4.901, 0.323, 1.76], [2.416, 9.575, 3.998], [3.363, 5.557, 4.805], [10.148, 1.206, 7.578], [8.511, 3.522, 9.779], [4.191, 8.518, 0.55], [5.037, 10.373, 4.214], [9.873, 9.497, 0.155], [6.397, 6.201, 4.524], [2.065, 3.663, 2.827], [0.042, 6.205, 0.81]]}}, "structure_relaxed_by_dft": {"cubic_cell_side_angstrom": 10.446, "positions_angstrom": {"B": [[0.635, 2.227, 9.055], [0.454, 9.333, 5.361], [8.397, 6.345, 7.583], [7.367, 1.625, 5.552], [8.072, 6.597, 3.233], [4.635, 6.986, 1.738], [7.387, 7.3, 8.892], [4.05, 8.624, 4.462], [10.341, 0.306, 1.724], [2.329, 1.675, 8.811], [5.978, 7.395, 6.143], [8.257, 1.396, 7.092], [4.869, 2.15, 7.244], [0.805, 6.189, 4.791], [4.406, 8.066, 9.007], [6.256, 6.997, 2.609], [9.065, 7.543, 6.488], [8.79, 7.609, 4.672], [6.602, 6.007, 10.127], [1.325, 0.323, 0.691], [1.274, 4.767, 0.015], [7.177, 0.56, 8.288], [5.93, 5.9, 1.236], [5.716, 6.952, 8.861], [7.651, 3.005, 6.666], [8.895, 8.162, 2.987], [1.673, 1.836, 0.001], [5.633, 1.086, 5.855], [0.022, 7.593, 5.307], [3.277, 2.764, 10.012], [0.318, 4.735, 3.755], [9.723, 9.21, 4.047], [4.558, 7.099, 5.185], [6.724, 10.204, 2.999], [0.239, 4.733, 5.462], [0.635, 10.003, 6.974], [1.942, 3.362, 0.856], [1.368, 9.671, 2.17], [7.275, 8.43, 2.557], [6.224, 3.254, 7.669], [0.739, 8.177, 1.068], [3.458, 6.136, 2.724], [3.895, 4.439, 3.014], [7.544, 2.328, 8.391], [1.916, 4.801, 5.906], [7.057, 0.188, 6.569], [6.014, 2.801, 5.91], [3.651, 4.324, 8.862], [0.724, 4.218, 8.762], [9.561, 4.816, 8.468], [0.392, 3.206, 0.043], [4.138, 5.287, 1.351], [7.951, 9.305, 3.972], [1.713, 0.113, 5.668], [3.062, 4.585, 0.1], [4.56, 9.462, 7.729], [2.249, 9.255, 0.731], [2.212, 5.291, 9.104], [10.129, 9.061, 2.155], [4.705, 7.368, 3.441], [9.354, 1.674, 2.108], [3.307, 8.472, 7.603], [4.411, 8.355, 6.212], [9.312, 3.151, 1.178], [5.524, 0.416, 7.537], [1.175, 3.513, 4.688], [1.323, 8.72, 8.106], [1.53, 2.781, 7.696], [5.916, 1.763, 8.729], [2.286, 4.366, 7.582], [0.091, 8.422, 6.814], [3.334, 2.834, 7.932], [1.24, 8.991, 9.871], [6.605, 6.523, 7.445]], "Si": [[2.496, 7.248, 8.913], [7.421, 8.747, 5.904], [7.768, 9.36, 9.41], [1.458, 6.149, 2.846], [9.269, 4.955, 2.423], [5.687, 3.938, 1.877], [6.599, 9.383, 1.0], [5.591, 4.925, 8.588], [1.154, 1.969, 5.754], [8.166, 1.048, 3.706], [5.087, 2.144, 0.215], [9.001, 4.526, 6.606], [5.578, 4.076, 4.348], [2.565, 10.407, 7.673], [8.65, 5.941, 9.8], [4.988, 0.399, 1.842], [2.37, 9.569, 3.991], [3.455, 5.468, 4.792], [10.143, 1.165, 7.659], [8.571, 3.406, 9.782], [4.169, 8.578, 0.536], [5.022, 10.395, 4.23], [9.861, 9.61, 0.097], [6.418, 6.254, 4.523], [2.063, 3.635, 2.875], [0.135, 6.239, 0.809]]}}, "run_times": ["melt and quenches on learned NEPs in LAMMPS, and an anneal on PET-MAD-S 1.6, 6 runs (100 atoms): 4,993 to 5,432 s each on 4 vCPUs (AMD EPYC).", "r²SCAN+rVV10 relaxation in VASP, 6 runs (100 atoms): 321 to 542 s each on 16 vCPUs (AMD EPYC, Intel Xeon).", "r²SCAN response to a field in VASP, 2 runs (100 atoms): 502 to 982 s each on 16 vCPUs (AMD EPYC, Intel Xeon).", "r²SCAN+rVV10 force constants in VASP, 2 runs (100 atoms): 337 to 496 s each on 16 vCPUs (AMD EPYC, Intel Xeon).", "r²SCAN+rVV10 elastic constants in VASP, 6 runs (100 atoms): 443 to 787 s each on 16 vCPUs (AMD EPYC, Intel Xeon).", "HSE06 levels in VASP, 4 runs (100 atoms): 36 to 48 s each on 16 vCPUs (AMD EPYC, Intel Xeon).", "r²SCAN optical spectrum in VASP, 4 runs (100 atoms): 153 to 241 s each on 16 vCPUs (AMD EPYC, Intel Xeon).", "r²SCAN response to a field in VASP, with no result, 2 runs: 20 to 44 s each on 16 vCPUs (AMD EPYC, Intel Xeon)."]}